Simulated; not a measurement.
{"formula": "LaY2TaO7", "space_group": "Cmcm", "property": "Seebeck coefficient against doping and temperature", "of": {"carriers": "electrons"}, "method": {"name": "Boltzmann equation at a constant relaxation time, on r²SCAN's bands with spin–orbit coupling", "program": "The DFT code and BoltzTraP2 26.3.1", "known_error": "In our only tests with gaps over 1 eV in r²SCAN, on three oxides and TiCoSb, whose gaps reach 2.2 eV, it fell short of all 14 measured coefficients, typically by a third."}, "notes": ["BoltzTraP2 interpolated the bands from 130 k-points that symmetry leaves distinct, and misses further points near the edges by about 1 meV.", "Each mass is that of one parabolic band with as many electrons and the same conductivity or Seebeck coefficient.", "The values without an axis are for grains of all orientations side by side.", "While one sign of carrier conducts, the coefficient depends on how the relaxation time changes with energy, and not on its length. The second set of values has scattering in proportion to the density of states, which in doped crystals missed measurements by more, nearly always falling short, and sometimes had the wrong sign.", "The highest power factor is sought among the dopings of 10¹⁷ to 10²¹ per cm³ that give the coefficient the carriers' own sign, and leave the Fermi level within 0.5 eV of the gap.", "Doping only moves the Fermi level in the static crystal's bands, which is crude at 10²¹ per cm³. Phonon drag and polarons are left out, and whether the crystal can be so doped or so heated isn't calculated.", "The remaining notes are on the crystal's structure and ground state.", "In a wide-gap oxide of Ti, V, Nb, Ta, Mo or W, the gap in r²SCAN is typically 0 to 15% below the measured edge of absorption, by our tests."], "structure": {"cell": {"a": 7.535, "b": 10.581, "c": 7.6}, "sites": [["La", "4a", 0, 0, 0], ["Y", "8g", 0.2333, 0.266, 0.25], ["Ta", "4b", 0, 0.5, 0], ["O", "4c", 0, 0.1451, 0.25], ["O", "4c", 0, 0.4384, 0.25], ["O", "4c", 0, 0.8614, 0.25], ["O", "16h", 0.1919, 0.3741, 0.5317]], "relaxed_in": "r²SCAN", "starting_structure": "a guess, made by putting other elements into another crystal's structure, and relaxing or resizing it with learned potentials"}, "values": {"net_doping_per_cm3": [1e+18, 1e+19, 1e+20, 1e+21], "seebeck_coefficient_microvolt_per_K": {"300 K": [-620, -423, -236, -71], "600 K": [-704, -506, -310, -121], "900 K": [-743, -544, -346, -152]}, "seebeck_coefficient_with_scattering_by_density_of_states_microvolt_per_K": {"300 K": [-522, -327, -155, -56], "600 K": [-646, -448, -256, -90], "900 K": [-698, -500, -304, -117]}, "seebeck_coefficient_by_axis_microvolt_per_K": {"a": {"300 K": [-610, -413, -230, -63], "600 K": [-691, -493, -296, -102], "900 K": [-723, -525, -327, -128]}, "b": {"300 K": [-599, -402, -216, -49], "600 K": [-676, -478, -281, -89], "900 K": [-712, -513, -315, -118]}, "c": {"300 K": [-627, -430, -243, -77], "600 K": [-713, -515, -318, -130], "900 K": [-751, -553, -355, -160]}}, "conductivity_over_relaxation_time_1e18_per_ohm_m_s": {"300 K": [0.016, 0.16, 1.5, 13], "600 K": [0.013, 0.13, 1.3, 11], "900 K": [0.011, 0.11, 1.1, 9.5]}, "conductivity_over_relaxation_time_by_axis_1e18_per_ohm_m_s": {"a": {"300 K": [0.0049, 0.048, 0.45, 3.5], "600 K": [0.0036, 0.036, 0.36, 2.9], "900 K": [0.0028, 0.028, 0.27, 2.3]}, "b": {"300 K": [0.01, 0.1, 0.94, 6.2], "600 K": [0.0069, 0.069, 0.66, 4.8], "900 K": [0.005, 0.05, 0.48, 3.7]}, "c": {"300 K": [0.033, 0.33, 3.2, 28], "600 K": [0.029, 0.29, 2.9, 26], "900 K": [0.025, 0.25, 2.5, 22]}}, "fermi_level_above_the_conduction_band_bottom_eV": {"300 K": [-0.11, -0.05, 0.01, 0.12], "600 K": [-0.3, -0.18, -0.05, 0.1], "900 K": [-0.5, -0.32, -0.14, 0.07]}, "conductivity_mass_in_electron_masses": {"300 K": [1.7, 1.8, 1.8, 2.2], "600 K": [2.1, 2.1, 2.2, 2.5], "900 K": [2.6, 2.6, 2.6, 3.0]}, "seebeck_mass_in_electron_masses": {"300 K": [2.7, 2.7, 2.8, 2.4], "600 K": [2.6, 2.6, 2.5, 2.3], "900 K": [2.3, 2.3, 2.3, 2.1]}, "highest_power_factor_over_relaxation_time_1e10_W_per_m_K2_s": {"300 K": 11, "600 K": 19, "900 K": 23}, "doping_at_that_power_factor_per_cm3": {"300 K": 3e+20, "600 K": 5e+20, "900 K": 7e+20}, "seebeck_coefficient_at_that_power_factor_microvolt_per_K": {"300 K": -155, "600 K": -176, "900 K": -184}, "gap_of_these_bands_eV": 4.13}, "ground_state": {"method": "r²SCAN", "program": "dft", "energy_above_hull_meV_per_atom": 0, "magnetic_order": "none"}, "notes_on_the_results": {"notes": ["The bands have a gap of 4.13 eV, against a gap of 4.23 eV without spin–orbit coupling. r²SCAN puts empty f bands too low and filled ones too high, so these results would be unreliable if the narrow f bands of La lay near a band edge, which this calculation doesn't tell.", "Within 0.3 eV of their bottom, the conduction bands have minima at Γ (one valley) and at Γ (one valley, 0.20 eV higher)."]}, "run_times": {"this_property": ["r²SCAN+SOC single point with band energies, 3 runs (22 atoms, 36 k-points): from 17 s (bands at 9 k-points) to 66 s (bands at 129 k-points) on 16 vCPUs (AMD EPYC), summing to 1.8 min.", "BoltzTraP2, band interpolation and Boltzmann transport (22 atoms, 22 bands, 130 irreducible k-points): 6 s on 4 vCPUs (AMD EPYC).", "BoltzTraP2, band interpolation and search for valleys (22 atoms, 22 bands, 130 irreducible k-points): 2 s on 4 vCPUs (AMD EPYC).", "Together these used 29 vCPU-minutes."]}}